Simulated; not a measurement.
{"film": "amorphous SiO₂ of ordinary density, built by bond switching", "gas": "Ne", "method": "Plane-wave PAW DFT in VASP 6.6.1, at Γ, in fixed periodic cells with one neutral molecule or atom of the gas. The learned potential PET-MAD-S 1.6, with D3, proposed the sites and paths, and chose the optimiser's steps. Any structure here was then relaxed on r²SCAN+rVV10's own forces, with a cutoff of 400 eV and VASP's standard PAW datasets for most non-metals. Those settings also gave the vibrations, and leave multiple bonds such as N₂'s about 1% too long. Energies are single points at those structures, with more accurate datasets and a cutoff of 600 eV, in r²SCAN+rVV10, rev-vdW-DF2, PBE0-D3(BJ) and r²SCAN. The last lacks long-range dispersion, and any of them may prefer another site or path than the first's. Spin is assumed to be absent. Energies have no zero-point or thermal term, unless they say so.", "cells": "The film is modelled by 5 periodic cells, with no surface, which were chosen from 12 for a low energy and a wide gap. Each was built from chosen groups, with no dangling bond, by Wooten, Winer and Weaire's bond switching on our own rough springs, at a chosen 2.2 g/cm³, so its chemistry is assumed, and a deposited film has more defects. The learned potential PET-MAD-S 1.6 then relaxed each, with or without a brief anneal, and kept whichever of 50 or more local disturbances lowered it, and r²SCAN+rVV10 relaxed it to zero stress. This case tried 5 of them, with their atoms relaxed again in VASP.", "check_against_measurements": "This case is in the bond-switched set, which just missed. r²SCAN+rVV10's medians, with zero-point energy, were compared with measurements by marks that were set beforehand. Plain, melt-quenched amorphous SiO₂ passes, against silica glass. For He, Ne, H₂, O₂, Ar and N₂ the barriers to diffusion are off by 0.11 eV (14%) on average, and the permeabilities, at 200 to 1,000 °C, by a factor of 5. With Kr too, the permeabilities' activation energies are off by 0.16 eV (19%). Ar's barriers are too high, and O₂'s and N₂'s too low. SiO₂ of ordinary density that was built by bond switching is too open: its permeabilities are about 30 times too high, and their activation energies just miss their mark of 25%. A looser set of four barriers to diffusion, whose real films may differ from these cells, is off by 44%, and misses its mark of 35%. He's in amorphous ZrSiO₄ is within 1%, and water's is too low by under 10% in SiO₂ and by about a quarter in porous SiCOH, but H₂'s in hydrogenated carbon is six times too high. Against membranes that probably have pores or defects, with no mark, the activation energies of He and H₂ in SiC:H are six to eight times too high, and in the most methylated SiCOH, He's is about 20% too high and CO₂'s a third of the measured one. So a deposited film may pass a gas far more easily than these cells do.", "known_errors": "These are of the barrier to permeation in r²SCAN+rVV10, with percentages of the values' mean size. A case's cells scatter by 0.42 eV (37%) on average, as a standard deviation, so a median of five is itself rough. In cells of 22 films, nearly all of light elements, eight k-points or single points in a second code (our DFT code) each moved it by under 0.01 eV (under 1%) on average. Relaxing at the final settings moved it by 0.02 eV (1%), mostly through one cell that fell by a fifth. In the learned potential, eight copies of the cell with one molecule lowered it by 0.04 eV (3%) on average, and by up to 0.12 eV, in the 20 that converged. A harder search from another seed gave the same value, to 0.03 eV, in 24 of 28 cells, a lower one in two, a higher one in one, and no path in one. ", "film_alone": {"atoms_in_a_cell": {"Si": 36, "O": 72}, "density_g_per_cm3": 2.24, "median_gap_at_Γ_eV": {"r²SCAN+rVV10": 6.28, "rev-vdW-DF2": 5.5, "PBE0-D3(BJ)": 8.31, "r²SCAN": 6.41}}, "definitions": "A cell's path is the lowest that was found on which the gas can go on without end, in any one direction, through the periodic film. A window is a narrow place between two voids, and a top is a maximum of the energy along a path. The barrier to permeation is the highest top's energy minus the free gas's, and is negative where the whole path lies below that. The barrier to diffusion is that top's energy minus the cell's lowest site's, for a gas that has come to equilibrium among the sites. The gas has to stay whole, with no new covalent bond, though it may bind to a metal's ion, and H₂O, NH₃, HF and H₂ to any cation. Nothing here includes pinholes, cracks, grain boundaries, pores wider than a cell or transport after a reaction, any of which can carry far more in a real film. The potential searched the windows, dropping any hop in which the gas reacts, and it alone shows that a path joins up. DFT converged those of its tops that could be the highest, and their rivals, and then relaxed to both sides of the highest. A ring is a loop of the film's bonds at that top. The gas is followed in straight lines from the top to the minima on both sides, and may cross the smallest ring well before or after the top, which counts only if that ring is still whole. A larger ring is also named if one was found around the gas at the top. A top's lowest vibration is taken for the one along the path, and is left out. The gas's vibrations are harmonic, with the film held. One whose force constant is negative or under 0.05 eV/Å² is listed as soft, and is raised to that wherever it's used. The film's strain energy is that of its atoms as they stand, with the gas taken away, minus the relaxed film's. Two of the film's atoms count as bonded up to 0.33 Å beyond their covalent radii's sum, but not a metal to a metal, Si or Ge, nor two cations that only share an edge. A bond is listed as broken or made only if their distance also changes by more than 0.5 Å.", "cells_with_a_value": 5, "median_barrier_to_permeation_eV": {"r²SCAN+rVV10": 0.1, "rev-vdW-DF2": 0.26, "PBE0-D3(BJ)": 0.26, "r²SCAN": 0.21}, "methods_with_dispersion_agree_on_that": {"on_the_sign": true, "spread_eV": 0.16, "as_a_percent_of_r²SCAN+rVV10's": 160}, "median_barrier_to_diffusion_eV": {"r²SCAN+rVV10": 0.27, "rev-vdW-DF2": 0.35, "PBE0-D3(BJ)": 0.32, "r²SCAN": 0.28}, "r²SCAN+rVV10's_medians_with_the_gas's_zero-point_energy_eV": {"permeation": 0.13, "diffusion": 0.29}, "rough_permeability": {"about": "By transition-state theory at each cell's highest top alone: (kT/h) × (q_top/q_gas) × exp(−E/kT) × L²/(3V) ÷ RT. E is the barrier to permeation with no zero-point energy, L the path's repeat and V the cell's volume. q_top is the partition function of the gas's vibrations there, less the lowest, and q_gas the free ideal gas's in a unit volume, both from the bottoms of their wells. Every method takes r²SCAN+rVV10's vibrations. For a dilute gas, the flux through a film is this times the difference in pressure, divided by the thickness. It leaves out other paths and tops, tunnelling, the film's own motion and any change in the film on heating. It's therefore uncertain by a power of ten at best, and by many where the barrier is high, the film is cold or the cells differ.", "median_log10_of_mol_per_m_s_Pa": {"25 °C": {"r²SCAN+rVV10": -15.8, "rev-vdW-DF2": -18.4, "PBE0-D3(BJ)": -18.4, "r²SCAN": -17.7}, "200 °C": {"r²SCAN+rVV10": -15.0, "rev-vdW-DF2": -16.7, "PBE0-D3(BJ)": -16.7, "r²SCAN": -16.2}, "400 °C": {"r²SCAN+rVV10": -14.6, "rev-vdW-DF2": -15.8, "PBE0-D3(BJ)": -15.8, "r²SCAN": -15.5}, "900 °C": {"r²SCAN+rVV10": -14.2, "rev-vdW-DF2": -14.8, "PBE0-D3(BJ)": -14.8, "r²SCAN": -14.6}}, "r²SCAN+rVV10's_in_each_cell": {"25 °C": [-13.3, -18.6, -15.8, -15.7, -20.4], "200 °C": [-13.2, -16.8, -15.0, -15.0, -17.9], "400 °C": [-13.2, -15.9, -14.6, -14.6, -16.6], "900 °C": [-13.1, -14.9, -14.2, -14.1, -15.3]}}, "by_cell": {"cell 1": {"search": "The potential tried 72 windows and relaxed 25 hops among 22 sites, in 5,662 force calls. The path repeats after 12.2 Å. DFT was run at 3 of its 6 tops, and at 0 of rival paths.", "highest_top": {"energy_above_the_free_gas_eV": {"r²SCAN+rVV10": -0.01, "rev-vdW-DF2": 0.09, "PBE0-D3(BJ)": 0.07, "r²SCAN": 0.08}, "r²SCAN+rVV10": {"it_is": "a converged saddle", "zero-point_energy_above_the_free_gas's_eV": 0.02, "gas's_wavenumbers_per_cm": [60, 190], "nearest_contacts_Å": "Ne···O 2.59, Ne···O 2.62, Ne···O 2.87, Ne···O 3.03, Ne···Si 3.11, Ne···O 3.14", "gas's_Bader_charge": -0.02, "from_its_centre_to_the_untouched_film's_nearest_atom_Å": 2.52, "film's_largest_move_Å": "O 0.08", "film's_strain_energy_eV": 0.02, "film's_bonds_changed": "none", "film's_atoms_within_4_Å_of_that_centre": "O -2.22 1.23 -0.49; O 2.10 -1.56 -0.04; O 0.33 1.65 2.33; O -0.09 -3.03 0.14; Si 2.87 -0.62 1.04; O 1.99 -0.40 2.40; O 3.04 0.86 0.42; Si -2.89 1.43 0.99; Si 1.50 -3.05 -0.20; Si -1.87 2.35 -1.64; O -2.87 0.17 2.04; O -1.08 1.76 -2.93; Si 1.44 0.88 3.23; O -0.93 3.48 -0.99; O -2.09 2.62 1.76; Si -0.61 2.97 2.31"}}, "barrier_to_diffusion_eV": {"r²SCAN+rVV10": 0.14, "rev-vdW-DF2": 0.2, "PBE0-D3(BJ)": 0.17, "r²SCAN": 0.14}, "the_step_across_that_top_in_r²SCAN+rVV10": {"gas's_move_Å": 2.5, "film's_largest_move_Å": 0.1, "smallest_ring_found_that_the_gas_passes_through": "Si₁₁O₁₁", "top_above_the_minima_on_its_two_sides,_at_the_relaxations'_settings_eV": [0.08, 0.03]}}, "cell 2": {"search": "The potential tried 71 windows and relaxed 8 hops among 24 sites, in 5,061 force calls. The path repeats after 11.5 Å. DFT was run at 2 of its 5 tops, and at 0 of rival paths.", "highest_top": {"energy_above_the_free_gas_eV": {"r²SCAN+rVV10": 0.27, "rev-vdW-DF2": 0.43, "PBE0-D3(BJ)": 0.41, "r²SCAN": 0.37}, "r²SCAN+rVV10": {"it_is": "a converged saddle", "zero-point_energy_above_the_free_gas's_eV": 0.03, "gas's_wavenumbers_per_cm": [150, 270], "nearest_contacts_Å": "Ne···O 2.44, Ne···O 2.45, Ne···O 2.61, Ne···O 2.72, Ne···O 2.73, Ne···O 2.88", "gas's_Bader_charge": -0.03, "from_its_centre_to_the_untouched_film's_nearest_atom_Å": 2.23, "film's_largest_move_Å": "O 0.22", "film's_strain_energy_eV": 0.09, "film's_bonds_changed": "none", "film's_atoms_within_4_Å_of_that_centre": "O 0.22 2.34 -0.67; O 0.40 -2.34 0.61; O -1.58 -1.80 -1.05; O 0.39 1.72 2.06; O -1.00 0.79 -2.41; O 0.33 -0.72 2.77; Si 0.05 2.76 0.90; Si 1.10 -1.87 1.95; Si -0.69 -2.96 -0.36; Si -0.76 2.32 -1.96; O 2.55 -1.32 1.47; Si 0.42 0.78 3.36; O -1.54 3.18 1.03; Si -1.06 0.02 -3.82; Si -2.49 -2.01 -2.37"}}, "barrier_to_diffusion_eV": {"r²SCAN+rVV10": 0.4, "rev-vdW-DF2": 0.53, "PBE0-D3(BJ)": 0.5, "r²SCAN": 0.43}, "the_step_across_that_top_in_r²SCAN+rVV10": {"gas's_move_Å": 4.8, "film's_largest_move_Å": 0.0, "smallest_ring_found_that_the_gas_passes_through": "Si₇O₇", "top_above_the_minima_on_its_two_sides,_at_the_relaxations'_settings_eV": [0.41, 0.4]}}, "cell 3": {"search": "The potential tried 71 windows and relaxed 19 hops among 18 sites, in 5,830 force calls. The path repeats after 11.6 Å. DFT was run at 2 of its 4 tops, and at 0 of rival paths.", "highest_top": {"energy_above_the_free_gas_eV": {"r²SCAN+rVV10": 0.1, "rev-vdW-DF2": 0.26, "PBE0-D3(BJ)": 0.26, "r²SCAN": 0.21}, "r²SCAN+rVV10": {"it_is": "the highest of a few structures that were relaxed across the path, as no saddle converged near the proposed one", "zero-point_energy_above_the_free_gas's_eV": 0.02, "gas's_wavenumbers_per_cm": [170, 220], "nearest_contacts_Å": "Ne···O 2.49, Ne···O 2.61, Ne···O 2.61, Ne···O 2.67, Ne···O 2.83, Ne···Si 2.91", "gas's_Bader_charge": -0.03, "from_its_centre_to_the_untouched_film's_nearest_atom_Å": 2.39, "film's_largest_move_Å": "O 0.11", "film's_strain_energy_eV": 0.04, "film's_bonds_changed": "none", "film's_atoms_within_4_Å_of_that_centre": "O -0.80 1.07 -2.10; O 1.65 1.03 1.73; O 0.91 -1.88 1.57; O -1.69 -1.82 0.95; O 2.27 1.47 -0.81; Si 2.75 0.77 0.55; Si -2.32 0.96 -1.52; O -2.71 -0.55 -1.20; O -2.40 1.86 -0.17; O 2.95 -0.82 0.39; Si -0.57 -2.27 2.02; Si -2.46 -1.97 -0.46; O -0.32 3.41 0.16; Si 2.48 -2.07 1.33; O -1.53 -2.88 -1.42; O -0.15 -1.69 -3.35; Si -0.09 1.87 -3.31; O -0.88 -1.48 3.40; Si -1.87 3.39 -0.27; Si 1.73 2.26 2.79"}}, "barrier_to_diffusion_eV": {"r²SCAN+rVV10": 0.25, "rev-vdW-DF2": 0.35, "PBE0-D3(BJ)": 0.32, "r²SCAN": 0.27}, "the_step_across_that_top_in_r²SCAN+rVV10": {"gas's_move_Å": 4.4, "film's_largest_move_Å": 0.2, "smallest_ring_found_that_the_gas_passes_through": "Si₇O₇", "top_above_the_minima_on_its_two_sides,_at_the_relaxations'_settings_eV": [0.14, 0.15]}}, "cell 4": {"search": "The potential tried 71 windows and relaxed 9 hops among 25 sites, in 4,100 force calls. The path repeats after 12.3 Å. DFT was run at 1 of its 6 tops, and at 0 of rival paths.", "highest_top": {"energy_above_the_free_gas_eV": {"r²SCAN+rVV10": 0.1, "rev-vdW-DF2": 0.23, "PBE0-D3(BJ)": 0.22, "r²SCAN": 0.2}, "r²SCAN+rVV10": {"it_is": "a converged saddle", "zero-point_energy_above_the_free_gas's_eV": 0.02, "gas's_wavenumbers_per_cm": [170, 210], "nearest_contacts_Å": "Ne···O 2.49, Ne···O 2.61, Ne···O 2.67, Ne···O 2.68, Ne···O 2.69, Ne···Si 3.11", "gas's_Bader_charge": -0.02, "from_its_centre_to_the_untouched_film's_nearest_atom_Å": 2.41, "film's_largest_move_Å": "O 0.11", "film's_strain_energy_eV": 0.03, "film's_bonds_changed": "none", "film's_atoms_within_4_Å_of_that_centre": "O 0.63 0.37 -2.38; O -0.26 0.38 2.57; O 1.06 2.21 1.05; O -1.13 -1.86 1.56; O -1.14 -2.22 -0.99; Si 0.71 1.66 2.54; Si -0.61 -1.16 2.90; Si -1.76 -2.76 0.40; O 1.51 -2.75 -1.13; Si 2.14 0.93 -2.42; O 2.33 2.06 -1.30; Si 0.08 -2.81 -1.89; Si 2.51 2.30 0.27; Si -0.12 -0.47 -3.54; O -1.70 -0.29 -3.33; O 3.21 -0.25 -2.09; O 3.52 1.24 1.04; O 0.19 -2.04 -3.31"}}, "barrier_to_diffusion_eV": {"r²SCAN+rVV10": 0.27, "rev-vdW-DF2": 0.34, "PBE0-D3(BJ)": 0.32, "r²SCAN": 0.28}, "the_step_across_that_top_in_r²SCAN+rVV10": {"gas's_move_Å": 3.9, "film's_largest_move_Å": 0.0, "smallest_ring_found_that_the_gas_passes_through": "Si₇O₇", "top_above_the_minima_on_its_two_sides,_at_the_relaxations'_settings_eV": [0.22, 0.21]}}, "cell 5": {"search": "The potential tried 71 windows and relaxed 9 hops among 15 sites, in 7,190 force calls. The path repeats after 11.9 Å. DFT was run at 2 of its 4 tops, and at 0 of rival paths.", "highest_top": {"energy_above_the_free_gas_eV": {"r²SCAN+rVV10": 0.38, "rev-vdW-DF2": 0.52, "PBE0-D3(BJ)": 0.5, "r²SCAN": 0.48}, "r²SCAN+rVV10": {"it_is": "a converged saddle", "zero-point_energy_above_the_free_gas's_eV": 0.02, "gas's_wavenumbers_per_cm": [110, 270], "nearest_contacts_Å": "Ne···O 2.43, Ne···O 2.45, Ne···O 2.54, Ne···O 2.54, Ne···Si 2.93, Ne···Si 3.04", "gas's_Bader_charge": -0.03, "from_its_centre_to_the_untouched_film's_nearest_atom_Å": 2.15, "film's_largest_move_Å": "O 0.30", "film's_strain_energy_eV": 0.18, "film's_bonds_changed": "none", "film's_atoms_within_4_Å_of_that_centre": "O 1.38 -1.56 -1.24; O -2.02 0.65 1.23; O 0.72 0.85 -2.28; O 0.30 0.62 2.44; Si 1.74 -0.40 -2.32; Si -2.89 0.92 -0.08; Si -1.28 0.94 2.62; O -2.23 2.02 -1.05; O -3.18 -0.47 -0.87; Si 1.30 -0.31 3.28; Si 2.38 -2.60 -0.50; O 1.87 -2.95 0.99; O 2.70 -0.55 2.52; O 3.21 0.19 -1.89; Si 0.47 2.07 -3.31; O 0.59 -1.73 3.49"}}, "barrier_to_diffusion_eV": {"r²SCAN+rVV10": 0.54, "rev-vdW-DF2": 0.63, "PBE0-D3(BJ)": 0.6, "r²SCAN": 0.55}, "the_step_across_that_top_in_r²SCAN+rVV10": {"gas's_move_Å": 6.2, "film's_largest_move_Å": 0.0, "smallest_ring_found_that_the_gas_passes_through": "Si₈O₈", "top_above_the_minima_on_its_two_sides,_at_the_relaxations'_settings_eV": [0.54, 0.54]}}}, "run_times": ["r²SCAN+rVV10 relaxation and vibrations of the free gas, in VASP (1 atoms): 50 s on 16 vCPUs (AMD EPYC).", "single points in r²SCAN+rVV10, then rev-vdW-DF2, then r²SCAN, then PBE0-D3(BJ), in VASP, 16 runs (1 to 109 atoms): 209 to 2,253 s each on 16 vCPUs (AMD EPYC, Intel Xeon).", "r²SCAN+rVV10 relaxation of the film alone, in VASP, 5 runs (108 atoms): 242 to 429 s each on 16 vCPUs (AMD EPYC, Intel Xeon).", "the search for sites and paths with the learned potential PET-MAD-S 1.6, 5 runs (109 atoms): 621 to 1,510 s each on 16 vCPUs (AMD EPYC, Intel Xeon).", "r²SCAN+rVV10 relaxation of the gas at a site, in VASP, 20 runs (109 atoms): 154 to 505 s each on 16 vCPUs (AMD EPYC, Intel Xeon).", "r²SCAN+rVV10 search for the saddle at a top, in VASP, 10 runs (109 atoms): 394 to 944 s each on 16 vCPUs (AMD EPYC, Intel Xeon).", "r²SCAN+rVV10 relaxations from both sides of the highest top, in VASP, 5 runs (109 atoms): 746 to 1,395 s each on 16 vCPUs (AMD EPYC, Intel Xeon).", "single points in r²SCAN+rVV10, in VASP, 10 runs (108 atoms): 223 to 380 s each on 16 vCPUs (AMD EPYC, Intel Xeon).", "r²SCAN+rVV10 vibrations of the gas in the held film, in VASP, 10 runs (109 atoms): 374 to 975 s each on 16 vCPUs (AMD EPYC, Intel Xeon)."]}